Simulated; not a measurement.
{"subject": "A step of wet etching: the Ge–Si bond of Ge(SiH₃)₃–SiH₃, attacked in water by OH⁻ with N(CH₃)₄⁺, with 3 further water molecules", "context": "The cluster is a free molecule that stands for one site of SiGe, with no lattice to hold it. The etchant is met in concentrated TMAH. Clusters and etchants are crossed systematically, so this needn't be a workable etch, and one step's rate isn't a film's etch rate.", "cluster_smiles": "[SiH3][Ge:1]([SiH3])([SiH3])[SiH3:2]", "etchant_smiles": "[OH-:3].C[N+](C)(C)C", "numbered_atoms": "1 is the centre, 2 leaves it, and 3 or an atom like it attacks. Protons on N, O, S and halogens are free to move, so the names are of the starting forms.", "total_charge": 0, "method": {"search": "A learned potential (OrbMol-v2), with a correction for the solvent that we fitted to DFT, searched at random for the complexes, intermediates and saddles, with protons passing directly or by way of the other molecules. It kept only paths on which the named etchant breaks the named bond, though a water may bind the centre too, and which leave the cluster's other bonds whole. So an attack by another of the molecules, on another bond or on a capping group may be faster. Most of that search ran on a quicker network that we taught to copy the potential, which then refined the lowest. All structures are closed shells, so no path by way of radicals, or of the solid's own electrons and holes, was searched.", "structures_and_vibrations": "B3LYP-D4 in PySCF, in a C-PCM continuum of water with SMD's radii (but at least 2 Å for metals), then converged the lowest candidates, followed each saddle downhill to both its ends by relaxations in short steps, and gave the vibrations, by differences of its forces. Its basis is def2-SVP on H to F, and def2-TZVP on heavier atoms without the main groups' f functions, with diffuse functions on N, chalcogens and halogens. Every structure, vibration and energy here is from DFT or beyond. ", "energies": "Final energies are single points by PySCF, in the def2-TZVPD basis with density fitting, in SMD's continuum of water at 25 °C, with SMD18's radii for Br and I and at least 2 Å for each metal. Elements past Kr have def2's scalar-relativistic core potentials, and there is no other relativity, no spin–orbit coupling and no counterpoise correction. The second continuum is C-PCM, with 1.2 times the van der Waals radii (1.32 Å for H, and at least 2.4 Å for metals) and no surface tensions. The values in a vacuum are on the same structures. There most ions with two or more negative charges don't bind their last electrons, which only the basis holds in. CCSD(T) is a composite estimate of its basis limit in a vacuum, with ωB97M-V's solvation energy added: Hartree–Fock in quadruple zeta, MP2's correlation extrapolated from triple and quadruple zeta (both by PySCF), and Psi4's DLPNO-CCSD(T) less its local MP2 in triple zeta, with its normal cut-offs, but for a tight one on pairs and looser ones on triples. The bases are jun-cc-pV(n+d)Z for H, B to F and Al to Cl, cc-pwCVnZ for the d block, and aug-cc-pwCVnZ less its highest diffuse shell for the heavier p block, with core potentials from Cu on. The d block's outer cores and the heavier p block's d shells are correlated, and other cores are frozen. On 14 small reactions of ours, the local approximation was 0.014 eV (0.6% of their mean size) from canonical CCSD(T) on average, and at most 0.04 eV (3%), and bound every complex a little too weakly.", "charges_and_bond_orders": "Charges, Wiberg's bond orders (both in intrinsic atomic orbitals) and frontier levels are ωB97M-V's in SMD. Atoms are numbered by their lines in that point's own structure, and angles are in degrees.", "free_energies": "A free energy adds to each method's energy the zero-point and thermal terms of a rigid rotor and harmonic oscillator, with Grimme's free-rotor entropy for soft modes, at 1 mol/L. Each state is the lowest arrangement that was found for it, with no symmetry number or entropy of conformers, so values are for one bond. Changes of conformer and of hydrogen bonds, the moves of protons away from an intermediate's centre or within the reactants' and products' complexes, and a metal's uptake of water are all taken to be fast.", "barriers_and_rates": "The barrier is the largest rise in free energy along the path, from the separate reactants, their complex, or any intermediate that is reached before that rise's top. B3LYP-D4, with estimated thermal terms, judges which minima off the path are so reached. But where such a minimum seemed deep enough to raise the barrier, and its way in lay within about 30 kJ/mol of that top, ωB97M-V at 25 °C settles it for all methods. Every method's barrier is along the path that is lowest by ωB97M-V, which needn't be its own lowest. Rates are Eyring's, with no tunnelling or recrossing. The continuum is that of pure water at 25 °C at every temperature, which is a rough stand-in for a hot or concentrated bath, and its own entropy is counted in the energy. Bringing molecules together costs a gas's entropy here, so a barrier from the separate reactants probably grows too fast with temperature, by roughly 15 kJ/mol in 100 K, and these rates give no reliable activation energy."}, "known_errors": "These calculations missed their check against measurements, in every method. On 31 measured rates of molecules in water, ωB97M-V's barriers are 13 kJ/mol (17%) off on average, which is over a hundredfold in rate. It orders 49 of 53 clearly different pairs of molecules' rates rightly, but its differences are about as far off as the measured ones are large. Against 19 etch rates of Si, Ge and their compounds, each taken as one site's barrier, it's 27 kJ/mol (30%) off, and orders only 16 of 21 clear pairs rightly, so it doesn't predict selectivities. Its 22 activation energies are 30 kJ/mol (51%) too low on average. No molecule tested an oxidation, fluoride's attack on Si, or any bond of Si or Ge but Si–O, and nothing tested HfO₂, ZrO₂, a low-k film or any III–V compound but AlN. For bonds of Ge, ωB97M-V rightly makes SiGe slower than Si in TMAH, but with a barrier 40 kJ/mol (46%) too high. That of Ge in H₂O₂ is 57 (83%) too high, which wrongly makes it slower than Si there, though it really etches far faster. Water's own path also runs in such a bath, so a barrier above water's doesn't mean that this etchant slows the step. In our own tests, three new searches in place of the one, with an earlier and less thorough way of following them up, moved 102 barriers by 4 kJ/mol (6%) on average, 13 of them by over 10, and by at most 26. Converging and vibrating the structures again in a triple-zeta basis on every atom moved 21 smaller cases' barriers by 1.2 kJ/mol (1.4%) on average, and by at most 4. The forces leave out the grid's response. Adding it, on a finer grid, moved 34 structures' free energies by 0.3 kJ/mol on average (0.4% of a typical barrier), and by at most 3.", "separate_reactants": {"about": "The zero of every level is the cluster alone at 1 mol/L, and the etchant together with its waters at 1 mol/L, each in the continuum. That leaves out the coming together of C₄H₁₂N⁺ and OH⁻ from a dilute bath, whose free energy is +6 kJ/mol by ωB97M-V at 1 mol/L, from three waters round each.", "cluster": {"centre": "Ge2", "centre's_charge": -0.31, "centre's_neighbours": [{"atoms": "Ge2–Si5", "group": "SiH₃, which leaves", "length_ang": 2.39, "bond_order": 0.98, "charge": 0.46}, {"atoms": "Ge2–Si1", "group": "SiH₃", "length_ang": 2.391, "bond_order": 0.98, "charge": 0.46, "angle_from_the_leaving_atom": 109}, {"atoms": "Ge2–Si3", "group": "SiH₃", "length_ang": 2.39, "bond_order": 0.98, "charge": 0.46, "angle_from_the_leaving_atom": 110}, {"atoms": "Ge2–Si4", "group": "SiH₃", "length_ang": 2.39, "bond_order": 0.98, "charge": 0.46, "angle_from_the_leaving_atom": 110}], "highest_filled_eV": -9.599, "lowest_empty_eV": 0.896}, "etchant_with_its_waters": {"molecules": "C₄H₁₂N⁺ + OH⁻ + 3 H₂O", "highest_filled_eV": -9.823}}, "mechanism": "direct: no adduct of the new group was found to lie on the path", "lowest_path_found": [{"point": "the reactants' complex", "molecules": "GeSi₄H₁₂ + C₄H₁₂N⁺ + OH⁻ + 3 H₂O", "free_energy_at_25_C_kJ_per_mol": {"ωB97M-V": 27.4, "PBE0-D3(BJ)": 25.9, "r²SCAN-D4": 30.8, "LC-ωPBE-D3(BJ)": 25.7, "ωB97M-V in C-PCM": 39.2}, "energy_without_thermal_terms_by_ωB97M-V_kJ_per_mol": -28.4, "centre": "Ge2", "centre's_charge": -0.31, "centre's_neighbours": [{"atoms": "Ge2–Si5", "group": "SiH₃, which leaves", "length_ang": 2.389, "bond_order": 0.99, "charge": 0.46}, {"atoms": "Ge2–Si1", "group": "SiH₃", "length_ang": 2.391, "bond_order": 0.98, "charge": 0.46, "angle_from_the_leaving_atom": 112}, {"atoms": "Ge2–Si3", "group": "SiH₃", "length_ang": 2.394, "bond_order": 0.98, "charge": 0.46, "angle_from_the_leaving_atom": 107}, {"atoms": "Ge2–Si4", "group": "SiH₃", "length_ang": 2.395, "bond_order": 0.98, "charge": 0.45, "angle_from_the_leaving_atom": 111}], "imaginary_modes_counted_as_real_per_cm": ["9i"]}, {"point": "saddle 1", "what": "Between the two ends of its descents, Ge2–O6 forms and Ge2–Si5 breaks.", "unstable_mode_per_cm": "71i", "that_mode_mostly_changes": ["Ge2–O6"], "free_energy_at_25_C_kJ_per_mol": {"ωB97M-V": 110.2, "PBE0-D3(BJ)": 117.9, "r²SCAN-D4": 119.7, "LC-ωPBE-D3(BJ)": 123.7, "ωB97M-V in C-PCM": 122.2}, "energy_without_thermal_terms_by_ωB97M-V_kJ_per_mol": 55.7, "note": "By ωB97M-V, with the thermal terms, it lies under a neighbouring minimum, and so is no barrier from that side.", "centre": "Ge2", "centre's_charge": -0.03, "centre's_neighbours": [{"atoms": "Ge2–Si5", "group": "SiH₃, which leaves", "length_ang": 2.564, "bond_order": 0.78, "charge": 0.18}, {"atoms": "Ge2–Si1", "group": "SiH₃", "length_ang": 2.384, "bond_order": 0.97, "charge": 0.42, "angle_from_the_leaving_atom": 91}, {"atoms": "Ge2–Si3", "group": "SiH₃", "length_ang": 2.385, "bond_order": 0.97, "charge": 0.43, "angle_from_the_leaving_atom": 92}, {"atoms": "Ge2–Si4", "group": "SiH₃", "length_ang": 2.385, "bond_order": 0.97, "charge": 0.42, "angle_from_the_leaving_atom": 91}, {"atoms": "Ge2–O6", "group": "OH", "length_ang": 2.288, "bond_order": 0.22, "charge": -1.11, "hydrogen_bonds_accepted": 0, "angle_from_the_leaving_atom": 177}], "other_imaginary_modes_counted_as_real_per_cm": ["12i"]}, {"point": "intermediate 1", "what": "an intermediate with the bond broken and a new group on the centre", "molecules": "GeSi₃H₁₀O + C₄H₁₂N⁺ + SiH₃⁻ + 3 H₂O", "free_energy_at_25_C_kJ_per_mol": {"ωB97M-V": 113.7, "PBE0-D3(BJ)": 117.6, "r²SCAN-D4": 119.9, "LC-ωPBE-D3(BJ)": 129.5, "ωB97M-V in C-PCM": 107.3}, "energy_without_thermal_terms_by_ωB97M-V_kJ_per_mol": 54.7, "centre": "Ge2", "centre's_charge": 0.28, "centre's_neighbours": [{"atoms": "Ge2–Si5", "group": "SiH₃, which leaves", "length_ang": 4.044, "bond_order": 0.03, "charge": -0.28}, {"atoms": "Ge2–Si1", "group": "SiH₃", "length_ang": 2.401, "bond_order": 0.96, "charge": 0.42, "angle_from_the_leaving_atom": 67}, {"atoms": "Ge2–Si3", "group": "SiH₃", "length_ang": 2.4, "bond_order": 0.96, "charge": 0.42, "angle_from_the_leaving_atom": 92}, {"atoms": "Ge2–Si4", "group": "SiH₃", "length_ang": 2.397, "bond_order": 0.97, "charge": 0.43, "angle_from_the_leaving_atom": 151}, {"atoms": "Ge2–O12", "group": "OH", "length_ang": 1.856, "bond_order": 0.71, "charge": -0.81, "hydrogen_bonds_accepted": 2, "angle_from_the_leaving_atom": 53}]}, {"point": "saddle 2", "what": "Between the two ends of its descents, H43 moves from O13 to Si5.", "unstable_mode_per_cm": "1240i", "that_mode_mostly_changes": ["O13–H43", "Si5–H43"], "free_energy_at_25_C_kJ_per_mol": {"ωB97M-V": 127.5, "PBE0-D3(BJ)": 124.6, "r²SCAN-D4": 117.2, "LC-ωPBE-D3(BJ)": 137.3, "ωB97M-V in C-PCM": 125.3}, "energy_without_thermal_terms_by_ωB97M-V_kJ_per_mol": 75.0, "centre": "Ge2", "centre's_charge": 0.31, "centre's_neighbours": [{"atoms": "Ge2–Si5", "group": "SiH₃, which leaves", "length_ang": 4.124, "bond_order": 0, "charge": 0.03}, {"atoms": "Ge2–Si1", "group": "SiH₃", "length_ang": 2.407, "bond_order": 0.95, "charge": 0.4, "angle_from_the_leaving_atom": 109}, {"atoms": "Ge2–Si3", "group": "SiH₃", "length_ang": 2.406, "bond_order": 0.96, "charge": 0.4, "angle_from_the_leaving_atom": 68}, {"atoms": "Ge2–Si4", "group": "SiH₃", "length_ang": 2.402, "bond_order": 0.96, "charge": 0.41, "angle_from_the_leaving_atom": 139}, {"atoms": "Ge2–O13", "group": "OH", "length_ang": 1.812, "bond_order": 0.81, "charge": -0.89, "hydrogen_bonds_accepted": 2, "angle_from_the_leaving_atom": 44}], "other_changing_bonds": [{"atoms": "Si5–H43", "length_ang": 1.808, "bond_order": 0.59}, {"atoms": "O13–H43", "length_ang": 1.278, "bond_order": 0.36}]}, {"point": "the products' complex", "molecules": "GeSi₃H₉O⁻ + C₄H₁₂N⁺ + SiH₄ + 3 H₂O", "free_energy_at_25_C_kJ_per_mol": {"ωB97M-V": 31.8, "PBE0-D3(BJ)": 44.6, "r²SCAN-D4": 35.9, "LC-ωPBE-D3(BJ)": 38.8, "ωB97M-V in C-PCM": 34.1}, "energy_without_thermal_terms_by_ωB97M-V_kJ_per_mol": -11.5, "centre": "Ge2", "centre's_charge": 0.35, "centre's_neighbours": [{"atoms": "Ge2–Si5", "group": "SiH₄, which leaves", "length_ang": 5.247, "bond_order": 0, "charge": 0.57}, {"atoms": "Ge2–Si1", "group": "SiH₃", "length_ang": 2.409, "bond_order": 0.95, "charge": 0.37}, {"atoms": "Ge2–Si3", "group": "SiH₃", "length_ang": 2.413, "bond_order": 0.95, "charge": 0.38}, {"atoms": "Ge2–Si4", "group": "SiH₃", "length_ang": 2.409, "bond_order": 0.95, "charge": 0.38}, {"atoms": "Ge2–O13", "group": "O", "length_ang": 1.788, "bond_order": 0.87, "charge": -0.95, "hydrogen_bonds_accepted": 3}], "imaginary_modes_counted_as_real_per_cm": ["17i"]}], "barrier": {"at_25_C_kJ_per_mol": {"ωB97M-V": 127.5, "PBE0-D3(BJ)": 124.6, "r²SCAN-D4": 119.9, "LC-ωPBE-D3(BJ)": 137.3, "ωB97M-V in C-PCM": 125.3}, "range_over_the_methods_kJ_per_mol": 17.4, "that_range_as_percent_of_ωB97M-V's_barrier": 14, "by_ωB97M-V_it_runs": "from the separate reactants to saddle 2", "its_parts_by_ωB97M-V_kJ_per_mol": {"energy_in_a_vacuum": 42.5, "the_continuum": 32.5, "zero_point_energy": -4.1, "thermal_enthalpy": -0.5, "minus_T_times_entropy": 57.1}, "the_same_rise_by_the_structures'_B3LYP-D4_kJ_per_mol": 130.4}, "rates": [{"celsius": 25, "barrier_by_ωB97M-V_kJ_per_mol": 127.5, "log10_of_the_rate_per_second_with_1_mol_per_L_of_etchant_with_its_parts_together": {"ωB97M-V": -9.5, "PBE0-D3(BJ)": -9.0, "r²SCAN-D4": -8.2, "LC-ωPBE-D3(BJ)": -11.3, "ωB97M-V in C-PCM": -9.2}}, {"celsius": 80, "barrier_by_ωB97M-V_kJ_per_mol": 137.8, "log10_of_the_rate_per_second_with_1_mol_per_L_of_etchant_with_its_parts_together": {"ωB97M-V": -7.5, "PBE0-D3(BJ)": -7.1, "r²SCAN-D4": -6.2, "LC-ωPBE-D3(BJ)": -9.0, "ωB97M-V in C-PCM": -7.2}}], "net_reaction": {"about": "That bond's reaction with the neutral reagent, between separate molecules in the continuum with no explicit water, each at 1 mol/L but for water, which is pure. Against eight measured equilibria, ωB97M-V's net reactions are 28 kJ/mol (109%) too favourable for the four in which HF replaces a borate's OH, and 6 (47%) off on average for the rest.", "smiles": "O + [SiH3][Ge]([SiH3])([SiH3])[SiH3] >> [OH][Ge]([SiH3])([SiH3])[SiH3] + [SiH4]", "free_energy_at_25_C_kJ_per_mol": {"ωB97M-V": 16.4, "PBE0-D3(BJ)": 32.1, "r²SCAN-D4": 20.3, "LC-ωPBE-D3(BJ)": 28.1, "CCSD(T)": 25.6, "ωB97M-V in C-PCM": 15.9}, "energy_without_thermal_terms_by_ωB97M-V_kJ_per_mol": 36.0}, "other_saddles_or_held_points": {"about": "These are the structures' own B3LYP-D4 energies, with no thermal terms, above the reactants' complex. None is on the paths above.", "list": [{"between": ["the reactants' complex", "a side reaction's product"], "is_a_saddle": true, "energy_kJ_per_mol": 97.5, "changing_bonds_ang": ["Ge–Si 2.69", "Ge–O 2.10"]}]}, "starts_in_the_search": 8412, "series": ["Ge–SiH₃, with H or SiH₃ on the centre, in which what changes is the number of SiH₃ groups on the centre", "Ge–SiH₃, with OH or SiH₃ on the centre, in which what changes is the number of SiH₃ groups on the centre", "Ge–SiH₃, with F or SiH₃ on the centre, in which what changes is the number of SiH₃ groups on the centre", "Ge–SiH₃, with SiH₃ or OSiH₃ on the centre, in which what changes is the number of OSiH₃ groups on the centre", "Ge(SiH₃)₃–SiH₃ with each etchant"], "structures_ang": {"the separate cluster": ["Si 1.268 1.819 0.888", "Ge 0.002 -0.004 -0.002", "Si 0.537 -2.006 1.189", "Si -2.330 0.462 0.237", "Si 0.527 -0.278 -2.317", "H 2.724 1.554 0.752", "H 0.945 3.075 0.163", "H 0.954 2.010 2.329", "H 1.985 -2.316 1.057", "H 0.217 -1.847 2.632", "H -0.244 -3.152 0.654", "H -2.687 1.705 -0.496", "H -3.142 -0.658 -0.306", "H -2.676 0.644 1.672", "H -0.240 -1.415 -2.892", "H 1.978 -0.551 -2.487", "H 0.184 0.956 -3.072"], "the reactants' complex": ["Si 2.060 0.231 2.546", "Ge -0.193 0.752 3.155", "Si -0.275 1.027 5.532", "Si -0.864 2.824 2.160", "Si -1.702 -1.012 2.592", "O 1.484 -1.954 -4.333", "C -2.227 1.218 -1.355", "N -1.134 0.435 -2.017", "C -1.542 -1.004 -2.116", "C -0.888 0.980 -3.392", "C 0.121 0.546 -1.205", "O 2.444 -2.372 -1.945", "O 0.945 -2.766 0.163", "O 3.785 -0.166 -1.568", "H 2.429 -1.129 3.017", "H 2.983 1.214 3.173", "H 2.237 0.295 1.074", "H -1.648 1.395 5.966", "H 0.114 -0.232 6.220", "H 0.658 2.104 5.957", "H -0.457 3.954 3.038", "H -2.341 2.865 1.997", "H -0.233 3.012 0.831", "H -1.665 -1.321 1.141", "H -3.088 -0.616 2.954", "H -1.348 -2.243 3.347", "H 1.839 -2.140 -3.396", "H -1.914 2.267 -1.291", "H -2.391 0.808 -0.352", "H -3.137 1.126 -1.960", "H -0.728 -1.565 -2.588", "H -2.454 -1.066 -2.722", "H -1.729 -1.382 -1.105", "H -1.814 0.892 -3.972", "H -0.087 0.395 -3.857", "H -0.591 2.032 -3.300", "H 0.409 1.602 -1.151", "H 0.906 -0.043 -1.690", "H -0.080 0.158 -0.201", "H 0.594 -2.334 -4.343", "H 3.059 -3.118 -1.990", "H 0.177 -2.188 0.052", "H 1.516 -2.605 -0.663", "H 3.501 0.160 -0.702", "H 3.271 -1.036 -1.697"], "saddle 1": ["Si -0.641 1.575 1.233", "Ge -1.993 0.768 -0.557", "Si -4.017 -0.416 -0.119", "Si -1.231 0.966 -2.809", "Si -3.219 3.015 -0.703", "O -0.966 -1.276 -0.522", "C 2.771 -1.153 0.301", "N 3.115 -0.547 -1.028", "C 2.438 0.783 -1.159", "C 2.648 -1.455 -2.126", "C 4.599 -0.362 -1.126", "O 1.303 -1.602 3.509", "O -1.226 -2.054 2.485", "O -3.088 -0.336 3.603", "H 0.037 2.834 0.813", "H -1.510 1.922 2.393", "H 0.407 0.643 1.721", "H -3.843 -1.658 0.677", "H -4.640 -0.800 -1.418", "H -5.008 0.438 0.598", "H -0.326 2.143 -2.927", "H -2.397 1.224 -3.700", "H -0.503 -0.214 -3.346", "H -3.685 3.546 0.621", "H -2.448 4.157 -1.302", "H -4.473 2.956 -1.527", "H -1.914 -1.461 2.870", "H 3.113 -0.475 1.091", "H 3.277 -2.122 0.382", "H 1.684 -1.280 0.351", "H 2.694 1.212 -2.135", "H 2.782 1.434 -0.348", "H 1.357 0.624 -1.086", "H 2.906 -0.997 -3.088", "H 1.562 -1.575 -2.038", "H 3.153 -2.422 -2.014", "H 5.079 -1.342 -1.027", "H 4.831 0.081 -2.101", "H 4.921 0.305 -0.317", "H 0.397 -1.759 3.152", "H 1.620 -0.829 3.018", "H -1.054 -1.588 0.394", "H -1.553 -2.953 2.638", "H -2.947 0.578 3.308", "H -4.008 -0.530 3.364"], "intermediate 1": ["Si -3.386 -2.588 0.490", "Ge -1.281 -1.854 1.381", "Si 0.589 -3.102 0.539", "Si -1.289 -1.721 3.774", "Si -2.068 -0.276 -2.259", "O -2.622 1.667 2.166", "C 1.893 -0.049 -1.463", "N 2.067 1.351 -1.971", "C 3.475 1.800 -1.719", "C 1.114 2.265 -1.260", "C 1.787 1.385 -3.444", "O -1.025 -0.096 0.845", "O -0.421 2.239 3.840", "O 1.250 0.835 2.053", "H -4.376 -1.483 0.549", "H -3.261 -3.077 -0.905", "H -3.884 -3.712 1.332", "H 1.858 -2.491 1.014", "H 0.517 -4.505 1.025", "H 0.585 -3.103 -0.946", "H 0.009 -1.208 4.278", "H -1.508 -3.088 4.317", "H -2.383 -0.835 4.246", "H -1.805 0.849 -3.257", "H -3.541 -0.492 -2.592", "H -1.506 -1.415 -3.106", "H -1.256 2.090 3.345", "H 0.857 -0.358 -1.645", "H 2.105 -0.057 -0.389", "H 2.591 -0.704 -1.999", "H 4.156 1.123 -2.247", "H 3.662 1.765 -0.639", "H 3.586 2.824 -2.094", "H 1.339 2.236 -0.189", "H 1.248 3.279 -1.656", "H 0.093 1.911 -1.443", "H 0.753 1.060 -3.608", "H 2.487 0.708 -3.947", "H 1.926 2.413 -3.800", "H -1.291 -0.043 -0.135", "H -2.086 1.008 1.652", "H 0.245 1.764 3.295", "H -3.311 1.140 2.598", "H 1.630 0.036 2.447", "H 0.478 0.509 1.527"], "saddle 2": ["Si -4.214 -1.013 1.564", "Ge -2.236 0.043 0.687", "Si -2.676 0.787 -1.559", "Si -1.617 1.871 2.117", "Si -0.514 -2.444 -2.116", "O 1.180 -0.671 2.230", "C 1.478 1.668 -0.573", "N 2.479 1.061 -1.509", "C 1.846 0.862 -2.853", "C 3.660 1.974 -1.642", "C 2.927 -0.263 -0.966", "O -0.191 -1.280 4.513", "O -0.887 -1.167 0.669", "O -1.323 -3.080 2.550", "H -4.426 -2.333 0.914", "H -4.123 -1.219 3.033", "H -5.406 -0.163 1.292", "H -3.260 -0.298 -2.391", "H -1.452 1.294 -2.228", "H -3.667 1.897 -1.495", "H -2.693 2.900 2.103", "H -0.348 2.511 1.684", "H -1.450 1.394 3.516", "H -0.600 -1.548 -3.328", "H 0.788 -3.171 -2.365", "H -1.534 -3.509 -2.450", "H 1.514 0.219 2.053", "H 1.139 2.622 -0.993", "H 0.638 0.974 -0.471", "H 1.960 1.827 0.398", "H 0.979 0.202 -2.735", "H 2.586 0.406 -3.522", "H 1.531 1.839 -3.237", "H 4.110 2.107 -0.651", "H 4.379 1.514 -2.331", "H 3.313 2.936 -2.037", "H 2.051 -0.915 -0.872", "H 3.384 -0.098 0.017", "H 3.655 -0.696 -1.661", "H 0.343 -0.960 3.741", "H -0.837 -0.575 4.669", "H 0.427 -0.815 1.578", "H -0.712 -1.676 -0.490", "H -1.183 -2.429 1.813", "H -1.017 -2.582 3.335"], "the products' complex": ["Si 0.795 0.954 -2.471", "Ge -0.567 -1.003 -2.129", "Si -0.729 -2.158 -4.242", "Si -2.800 -0.425 -1.435", "Si -1.263 4.032 -0.826", "O -1.317 -2.930 1.023", "C -0.452 0.587 1.676", "N 0.697 0.810 2.611", "C 1.176 -0.512 3.131", "C 0.252 1.669 3.755", "C 1.812 1.494 1.877", "O 2.643 -1.448 -0.271", "O 0.197 -2.075 -0.920", "O 0.792 -4.466 -1.806", "H 0.171 1.835 -3.496", "H 0.971 1.747 -1.228", "H 2.145 0.565 -2.963", "H -1.552 -3.392 -4.121", "H 0.616 -2.549 -4.746", "H -1.364 -1.282 -5.265", "H -2.827 0.211 -0.092", "H -3.654 -1.644 -1.383", "H -3.413 0.519 -2.409", "H -0.423 4.558 -1.929", "H -2.374 4.979 -0.556", "H -1.823 2.715 -1.213", "H -0.736 -2.564 0.277", "H -0.781 1.557 1.289", "H -0.113 -0.056 0.857", "H -1.263 0.102 2.230", "H 0.347 -0.997 3.659", "H 1.498 -1.123 2.281", "H 2.014 -0.334 3.816", "H -0.097 2.628 3.354", "H 1.104 1.823 4.427", "H -0.562 1.155 4.280", "H 2.122 0.853 1.044", "H 2.644 1.649 2.574", "H 1.441 2.455 1.502", "H 3.147 -1.507 -1.095", "H 1.692 -1.681 -0.534", "H -1.509 -2.168 1.586", "H -0.440 3.879 0.398", "H 0.565 -3.544 -1.456", "H 1.214 -4.917 -1.061"]}, "run_times": ["search by a learned potential (OrbMol-v2) plus a model of solvation (45 atoms): 1,696 s on 32 vCPUs (AMD EPYC).", "convergence of saddles, with the descents to their ends, by B3LYP-D4 in C-PCM water, in PySCF, 4 runs (45 atoms): 2,008 to 7,476 s each on 16 vCPUs (AMD EPYC).", "relaxation of the lowest candidates by B3LYP-D4 in C-PCM water, in PySCF, 4 runs (45 atoms): 265 to 1,536 s each on 16 vCPUs (AMD EPYC).", "vibrations by B3LYP-D4 in C-PCM water, in PySCF, 10 runs (45 atoms): 1,248 to 2,159 s each on 32 vCPUs (AMD EPYC, Intel Xeon).", "def2-TZVPD single points in PySCF, in four functionals in SMD water, and in ωB97M-V also in C-PCM and a vacuum, 7 runs (45 atoms): 989 to 1,360 s each on 16 vCPUs (AMD EPYC, Intel Xeon).", "search by a learned potential (OrbMol-v2) plus a model of solvation, 3 runs (15 to 28 atoms): 30 to 2,044 s each on 16 vCPUs (AMD EPYC).", "relaxation of the lowest candidates by B3LYP-D4 in C-PCM water, in PySCF, 2 runs (17 to 28 atoms): 152 to 419 s each on 8 vCPUs (AMD EPYC).", "vibrations by B3LYP-D4 in C-PCM water, in PySCF, 3 runs (15 to 28 atoms): 193 to 659 s each on 16 vCPUs (AMD EPYC).", "search by a learned potential (OrbMol-v2) plus a model of solvation, 2 runs (3 to 5 atoms): 10 to 16 s each on 4 vCPUs (AMD EPYC).", "relaxation of the lowest candidates by B3LYP-D4 in C-PCM water, in PySCF, 3 runs (3 to 15 atoms): 15 to 122 s each on 4 vCPUs (AMD EPYC).", "vibrations by B3LYP-D4 in C-PCM water, in PySCF, 2 runs (3 to 5 atoms): 7 to 13 s each on 4 vCPUs (AMD EPYC).", "def2-TZVPD single points in PySCF, in four functionals in SMD water, and in ωB97M-V also in C-PCM and a vacuum, 5 runs (3 to 28 atoms): 18 to 758 s each on 4 vCPUs (AMD EPYC)."]}